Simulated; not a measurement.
{"formula": "C14H14N4O6", "space_group": "P-1", "property": "Bader charges", "method": {"name": "r²SCAN+rVV10, with Bader's analysis of the density", "program": "our DFT code", "known_error": "In our tests on over 100 crystals, our DFT code's and VASP's mean charges of an element differed by 0.01 e in the median, and by about 0.3 e at most, in perchlorates, where our DFT code's match a calculation with all the electrons."}, "notes": ["Sites are numbered by element in the order of the structure's list, and are given only where an element's atoms differ by 0.05 e or more.", "A Bader charge is not an oxidation state: in a salt it's usually smaller, and in an alloy it also counts how the atoms share the space.", "Our own script averages the atoms' charges, and gives any maximum of the density on a bond between two like atoms of a non-metal or metalloid to those atoms."], "caution": "The crystal's structure or ground state is in some doubt; see the notes after the results.", "values": {"mean_charges_e": {"C": 0.35, "H": 0.08, "O": -0.7, "N": -0.45}, "charges_of_unlike_sites_e": {"C1": 0.01, "C2": 0.55, "C3": 0.0, "C4": 0.25, "C5": 0.64, "C6": 0.49, "C7": 0.49, "H1": 0.13, "H2": 0.15, "H3": 0.03, "H4": 0.04, "H5": 0.13, "H6": 0.03, "H7": 0.05, "O1": -0.49, "O2": -0.5, "O3": -1.12, "N1": -1.27, "N2": 0.37}, "mean_basin_volumes_Å3": {"C": 8.8, "H": 5.9, "O": 15.1, "N": 10.8}}, "structure": {"cell": {"a": 6.405, "b": 6.596, "c": 8.953, "alpha": 89.12, "beta": 85.43, "gamma": 64.46}, "sites": [["C", "2i", 0.0415, 0.161, 0.2564], ["C", "2i", 0.0273, 0.5822, 0.5394], ["C", "2i", 0.0989, 0.3132, 0.3265], ["C", "2i", 0.137, 0.8815, 0.6749], ["C", "2i", 0.2562, 0.7705, 0.5419], ["C", "2i", 0.4, 0.3506, -0.0048], ["C", "2i", 0.5085, 0.5723, 0.144], ["H", "2i", 0.1292, 0.0782, 0.1509], ["H", "2i", 0.2395, 0.3507, 0.2805], ["H", "2i", 0.2142, 0.4604, 1.0202], ["H", "2i", 0.3267, 0.6881, 0.1743], ["H", "2i", 0.3969, 0.8029, 0.4893], ["H", "2i", 0.4222, 0.1786, -0.02], ["H", "2i", 0.3898, 0.4361, 0.7622], ["O", "2i", 0.09, 0.142, 0.8576], ["O", "2i", 0.3618, 0.0748, 0.6791], ["O", "2i", 0.525, 0.3524, 0.1197], ["N", "2i", 0.2019, 0.6233, 0.4755], ["N", "2i", 0.2012, 0.0433, 0.7422]], "relaxed_in": "r²SCAN+rVV10", "starting_structure": "a measured one from the Crystallography Open Database"}, "ground_state": {"method": "r²SCAN+rVV10", "program": "our DFT code", "energy_above_hull_meV_per_atom": 429, "magnetic_order": "none"}, "notes_on_the_results": {"notes": ["The remaining notes are on the crystal's structure and ground state.", "Its volume ends 7% smaller than in the measured structure from which it began. The calculation leaves out thermal and zero-point expansion.", "In our tests on crystals of molecules, so narrow a gap in r²SCAN+rVV10 was typically 25 to 40% narrower than HSE06's, which may itself be too narrow."]}, "run_times": {"this_property": ["Our DFT code, r²SCAN+rVV10 single point with Bader charges (38 atoms, 144 k-points): 36 s on 16 vCPUs (Intel Xeon)."]}}